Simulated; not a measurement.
{"formula": "Sc5Cu2Al4", "space_group": "Pbam", "property": "relaxed structure and formation energy", "method": {"name": "r²SCAN", "program": "dft", "known_error": "On alloys and other crystals with few anions or none in our tests, it missed measured formation enthalpies by 0.05 eV per atom and volumes by 1.5% on average. Its competing phases and elements may have used any of our builds. Put on one zero, their energies agreed within 0.13 meV per atom in nine of ten, but about one magnetic run in fifty ended in another state."}, "notes": ["A learned potential took the relaxation's first steps, and DFT finished it. No distortion of lower symmetry was looked for, except any that an order of spins or orbitals brings, so the crystal may be unstable against one.", "The hull is built from a list of measured and predicted phases of these elements, in the same method. Most of those were relaxed by a learned potential and then loosely by DFT, which in a few left the potential's cell as it was.", "In our tests the cohesive energies of 22 transition metals missed by 0.4 eV per atom on average, and a compound carries its elements' errors in proportion.", "The states at the Fermi level are averaged over about 0.1 eV.", "A label such as Sc1 counts that element's sites, in the structure's order.", "The formation energy is relative to hcp Sc (ferromagnetic in r²SCAN, unlike the real metal; the moments lower that metal by about 40 meV per Sc atom), fcc Cu and fcc Al.", "Our list of phases has no other structure of this formula, so none was compared."], "structure": {"cell": {"a": 7.371, "b": 16.61, "c": 3.265}, "sites": [["Sc", "2a", 0, 0, 0], ["Sc", "4g", 0.1246, 0.423, 0], ["Sc", "4g", 0.2344, 0.218, 0], ["Cu", "4h", 0.0236, 0.305, 0.5], ["Al", "4h", 0.0786, 0.8484, 0.5], ["Al", "4h", 0.2087, 0.5717, 0.5]], "relaxed_in": "r²SCAN", "before_relaxation": {"source": "a guess, made by putting other elements into another crystal's structure, and relaxing or resizing it with learned potentials", "space_group": "Pbam", "cell": {"a": 7.417, "b": 16.459, "c": 3.293}, "sites": [["Sc", "2a", 0, 0, 0], ["Sc", "4g", 0.1213, 0.4202, 0], ["Sc", "4g", 0.2295, 0.2146, 0], ["Cu", "4h", 0.0201, 0.3033, 0.5], ["Al", "4h", 0.0857, 0.8486, 0.5], ["Al", "4h", 0.2066, 0.5677, 0.5]]}}, "values": {"formation_energy_eV_per_atom": -0.462, "energy_above_hull_meV_per_atom": 0, "cohesive_energy_eV_per_atom": 4.31, "band_gap_eV": 0.0, "states_at_fermi_level_per_eV_per_atom": 0.58, "unenhanced_sommerfeld_coefficient_mJ_per_K2_per_mol_of_atoms": 1.37, "density_g_per_cm3": 3.82, "volume_Å3_per_atom": 18.17, "magnetic_order": "none", "dimensions_of_bonding": 3, "is_polar": false, "nearest_neighbours_Å": {"Cu–Al": 2.66, "Sc–Cu": 2.66, "Sc–Al": 2.95}, "neighbours": {"Sc1": "8 Al (4 at 2.95 and 4 at 3.06 Å) and 4 Sc (2 at 3.05 and 2 at 3.26 Å) [cuboctahedron]", "Sc2": "2 Cu at 2.66 Å (76° apart), 6 Al (2 at 2.95, 2 at 3.00 and 2 at 3.02 Å) and 5 Sc at 3.05 to 3.50 Å", "Sc3": "4 Cu (2 at 2.68 and 2 at 2.71 Å), 6 Al (2 at 2.96, 2 at 3.03 and 2 at 3.04 Å) and 3 Sc (2 at 3.26 and 1 at 3.50 Å)", "Cu": "6 Sc (2 at 2.66, 2 at 2.68 and 2 at 2.71 Å) and 3 Al (1 at 2.66, 1 at 2.67 and 1 at 3.02 Å)", "Al1": "2 Cu at 2.66 and 3.02 Å, 8 Sc at 3.00 to 3.06 Å and 3 Al (1 at 3.03 and 2 at 3.26 Å)", "Al2": "1 Cu at 2.67 Å, 8 Sc (4 at 2.95, 2 at 2.96 and 2 at 3.02 Å) and 3 Al (1 at 3.03 and 2 at 3.26 Å) [anticuboctahedron]"}, "shortest_distances_of_other_pairs_Å": {"Cu–Cu": 3.26}, "lowest_mixture_of_other_formulas": [{"formula": "Sc11Cu4Al9", "space_group": "Cmmm", "share_of_atoms": 0.727, "formation_energy_eV_per_atom": -0.461, "structure_is_from": "Alexandria"}, {"formula": "ScCuAl", "space_group": "P-62m", "share_of_atoms": 0.182, "formation_energy_eV_per_atom": -0.493, "structure_is_by_analogy": true}, {"formula": "Sc2Al", "space_group": "P6_3/mmc", "share_of_atoms": 0.091, "formation_energy_eV_per_atom": -0.376, "structure_is_from": "the Materials Project"}], "energy_above_that_mixture_meV_per_atom": -3}, "notes_on_the_results": {"notes": ["The relaxed crystal is itself among the listed phases, one built by analogy with a form of Sc₅Co₂In₄.", "No lower state came from starting with parallel or opposed spins."]}, "run_times": {"relaxation_and_ground_state": ["The learned potential PET-MAD, first guess at the structure, which DFT may not use (22 atoms): 11 s on 4 vCPUs (AMD EPYC).", "r²SCAN single point, 3 runs (22 atoms): from 24 s (96 k-points, light settings) to 43 s (20 k-points, spin-polarised) on 4 vCPUs (AMD EPYC), summing to 93 s.", "r²SCAN single point, 11 runs: from 12 s (22 atoms, 96 k-points, spin-polarised, light settings) to 61 s (44 atoms, 48 k-points, spin-polarised, light settings) on 16 vCPUs (AMD EPYC), summing to 4.7 min.", "r²SCAN relaxation (22 atoms, 108 k-points, 5 steps): 24 s on 16 vCPUs (AMD EPYC).", "r²SCAN single point with band energies (22 atoms, 120 k-points, bands at 142 k-points): 33 s on 16 vCPUs (AMD EPYC).", "Together these used 98 vCPU-minutes."]}}